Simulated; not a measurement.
{"formula": "Ba2PtO3", "space_group": "Immm", "property": "surface energy and band edges", "of": {"face": "(1 1 0)", "termination": "half a plane of O, with Ba2PtO2 at 1.41 Å beneath it as cut"}, "method": {"name": "r²SCAN on a slab, with HSE06 for the band edges that are marked so", "program": "dft", "known_error": "In our tests on ten faces, ionisation energies were on average 0.4 eV off in HSE06 and 0.8 in r²SCAN, and up to 1.1 and 1.7 too low (MgO), and seven faces' affinities 0.3 and 0.4 eV off on average, and up to 0.9 and 1.2; the surface energy is untested."}, "notes": ["The band edges given are the crystal's own.", "The surface stress is rough: in our test on one face of a metal, it went from 0.8 to 1.9 N/m with the mesh and the thickness.", "The cut leaves half of one plane on each side, and a face that ends in a whole plane can have very different values.", "The cut breaks 16.0 Ba–O (2.75 to 2.83 Å) and 2.7 Pt–O (2.04 Å) bonds per nm², for the two new faces together.", "The slab is bare and stoichiometric. A learned potential (PET-OMat) chose its cut and starting positions, from which r²SCAN relaxed it, with its middle held. A reconstruction may have been missed.", "The values leave out spin–orbit coupling."], "caution": "Some of these results are doubtful; see the notes after them.", "structure": {"cell": {"a": 3.903, "b": 4.079, "c": 13.294}, "sites": [["Ba", "4i", 0, 0, 0.3548], ["Pt", "2a", 0, 0, 0], ["O", "2d", 0.5, 0, 0.5], ["O", "4i", 0, 0, 0.1554]], "relaxed_in": "r²SCAN", "starting_structure": "a calculated one, made by putting other elements into a structure from the Materials Project or the Crystallography Open Database and relaxing it with the learned potential PET-OMat", "slab": {"atoms": 84, "thickness_A": 19.7, "surface_cell": {"a": 5.65, "b": 13.29, "gamma": 90.0}}}, "values": {"surface_energy_J_per_m2": 0.72, "ionisation_energy_eV": 3.62, "electron_affinity_eV": 3.25, "ionisation_energy_hse06_eV": 4.07, "electron_affinity_hse06_eV": 2.39, "work_function_eV": 3.64, "gap_at_face_eV": 0.0, "tensile_surface_stress_averaged_over_directions_N_per_m": 1.0, "outer_atoms_move_out_from_slab_middle_A": {"O": -0.38}}, "ground_state": {"method": "r²SCAN", "program": "dft", "energy_above_hull_meV_per_atom": 0, "magnetic_order": "none"}, "notes_on_the_results": {"notes": ["The face has states of its own at the Fermi level. Moments or a larger reconstruction could open a gap and lower the energy.", "HSE06 was run on a mesh that is coarse for a slab with no gap, so its band edges are less sure.", "Another cut of this face gives 0.72 J/m², as the mean of its two sides.", "The remaining notes are on the crystal's structure and ground state.", "In r²SCAN, a gap as narrow as this crystal's is often half the real one, or less."]}, "run_times": {"this_property": ["The learned potential PET-OMat, first guess at the structure, which DFT may not use (6 atoms): 12 s on 4 vCPUs (AMD EPYC).", "The learned potential PET-OMat, screening and relaxations of candidate slabs, 3 runs (at most 128 atoms): from 30 s (1 face) to 2.7 min (12 faces) on 16 vCPUs (AMD EPYC), summing to 4.1 min.", "r²SCAN relaxation in a fixed cell (12 atoms, 36 k-points, cell with vacuum, 5 steps): 22 s on 4 vCPUs (AMD EPYC).", "r²SCAN relaxation in a fixed cell, 9 runs (cell with vacuum): from 14 s (18 atoms, 36 k-points, 5 steps) to 2.2 min (84 atoms, 21 k-points, 9 steps) on 16 vCPUs (AMD EPYC), summing to 9.6 min.", "r²SCAN single point, 7 runs: from 11 s (12 atoms, 20 k-points, cell with vacuum) to 28 s (24 atoms, 16 k-points, cell with vacuum) on 4 vCPUs (AMD EPYC), summing to 2.0 min.", "r²SCAN single point, 12 runs: from 13 s (6 atoms, 2,300 k-points) to 3.0 min (84 atoms, 50 k-points, cell with vacuum) on 16 vCPUs (AMD EPYC), summing to 11 min.", "r²SCAN single point with band energies, 2 runs (cell with vacuum): 16 s (18 atoms, 56 k-points, bands at 39 k-points) and 48 s (36 atoms, 28 k-points, bands at 32 k-points) on 16 vCPUs (AMD EPYC).", "r²SCAN single point with band energies, 2 runs (6 atoms, bands at 1 k-point): 7 s (147 k-points) and 8 s (243 k-points) on 4 vCPUs (AMD EPYC).", "HSE06 single point with band energies (6 atoms, 147 k-points, bands at 5 k-points): 10 s on 16 vCPUs (AMD EPYC).", "HSE06 single point, 4 runs (cell with vacuum): from 16 s (12 atoms, 20 k-points) to 6.3 min (60 atoms, 8 k-points) on 16 vCPUs (AMD EPYC), summing to 9.5 min.", "Together these used 9.6 vCPU-hours.", "These runs were for 4 cuts of its faces together."]}}